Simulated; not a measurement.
{"formula": "CuAg5Zn2", "space_group": "Amm2", "property": "Bader charges", "method": {"name": "r²SCAN, with Bader's analysis of the density", "program": "our DFT code", "known_error": "In our tests on over 100 crystals, our DFT code's and VASP's mean charges of an element differed by 0.01 e in the median, and by about 0.3 e at most, in perchlorates, where our DFT code's match a calculation with all the electrons."}, "notes": ["A Bader charge is not an oxidation state: in a salt it's usually smaller, and in an alloy it also counts how the atoms share the space.", "Our own script averages the atoms' charges, and gives any maximum of the density on a bond between two like atoms of a non-metal or metalloid to those atoms.", "Electrons between the atoms, as in an electride, count as an atom's unless the density has a maximum there."], "structure": {"cell": {"a": 4.57, "b": 5.667, "c": 9.713}, "sites": [["Cu", "2a", 0, 0, 0], ["Ag", "2b", 0.5, 0, 0.3332], ["Ag", "4d", 0, 0.2452, 0.7536], ["Ag", "4e", 0.5, 0.2476, 0.0785], ["Zn", "2a", 0, 0, 0.5023], ["Zn", "2b", 0.5, 0, 0.8375]], "relaxed_in": "r²SCAN", "starting_structure": "a calculated one from the Open Quantum Materials Database"}, "values": {"mean_charges_e": {"Cu": 0.04, "Ag": -0.14, "Zn": 0.33}, "mean_basin_volumes_Å3": {"Cu": 13.7, "Ag": 17.1, "Zn": 13.3}}, "ground_state": {"method": "r²SCAN", "program": "our DFT code", "energy_above_hull_meV_per_atom": 65, "magnetic_order": "none"}, "run_times": {"this_property": ["Our DFT code, r²SCAN single point with Bader charges (8 atoms, 756 k-points): 55 s on 4 vCPUs (AMD EPYC)."]}}